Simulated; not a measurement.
{"formula": "TiCrIrAl", "space_group": "F-43m", "property": "optical response and colour of a metal", "method": {"name": "r²SCAN", "program": "dft", "known_error": "In our tests on 21 metals, its reflectance near 633 nm missed the measured one by 4 percentage points in the median, but by 19 to 28 in copper, TiN and AuAl₂, and in an earlier test by 38 in VN."}, "notes": ["The spectrum is that of independent particles, without local fields or spin–orbit coupling. The free electrons' damping isn't calculated, but taken as 0.1 eV. The transitions between bands are smeared by 0.1 eV, and their lifetimes, which would smooth peaks and dips, are left out.", "A reflectance is a flat surface's at normal incidence, and the colour is that of its mirror reflection in daylight. They and ε are means over polarisations. The film is free-standing and has that mean ε, and the sunlight is AM1.5G. The sphere is far smaller than the wavelength, and a value for a range is a mean over photon energy. The dip is the lowest clear local minimum from 390 to 750 nm, and its place is only rough.", "These are the figures of the magnetic order that is given, and can change much with that order. The plasma energy and colour can be far off if the moments are false. Its magnetic order, with its orbitals, has less symmetry than the structure, and so adds to any difference between polarisations. Domains, or warmth, would average that part out.", "The lowest plasmon is taken as the first energy at which ε₁ rises through zero with an ε₂ under 2, or under 5 if that zero is sharp. The strongest peak of energy loss can lie far higher. Over 8 eV ε₁ often grazes zero, so the plasmon can be many eV wide, and another zero could have counted. Its energy hasn't been tested against measurement.", "The remaining notes are on the crystal's structure and ground state.", "r²SCAN puts the magnetic metals Cr, Fe and Co too low in energy beside many of their compounds, so one that has been made can seem unstable, most of all where that element is among its competing phases.", "r²SCAN can give a metal moments that are too large, or that the real one lacks, and can choose the wrong order."], "caution": "The crystal's structure or ground state is in some doubt; see the notes after the results.", "structure": {"cell": {"a": 6.081}, "sites": [["Ti", "4a", 0, 0, 0], ["Cr", "4c", 0.25, 0.25, 0.25], ["Ir", "4d", 0.75, 0.75, 0.75], ["Al", "4b", 0.5, 0.5, 0.5]], "relaxed_in": "r²SCAN", "starting_structure": "a calculated one from the Open Quantum Materials Database"}, "values": {"unscreened_plasma_energy_of_free_electrons_eV": 1.36, "lowest_plasmon_eV": 19.39, "interband_onset_eV": null, "reflectance_percent": {"450 nm": 48, "550 nm": 50, "633 nm": 55, "650 nm": 57}, "permittivity_at_633_nm": {"ε1": 11, "ε2": 29}, "dip_in_reflectance": {"wavelength_nm": 480, "reflectance_percent": 47}, "interband_ε2": {"0.5 eV": 30, "0.75 eV": 12, "1 eV": 8.6, "1.25 eV": 9.0, "1.5 eV": 20, "2 eV": 27, "3 eV": 20, "5 eV": 11}, "colour_CIELAB": {"L*": 77, "a*": 2, "b*": 3, "C*": 4}, "sunlight_absorbed_by_an_opaque_piece_percent": 50, "daylight_through_a_10_nm_film_percent": 19, "width_of_hyperbolic_range_eV": null, "absorption_of_a_small_sphere_in_water_um2_per_um3": {"400 to 700 nm": 8.8, "700 to 1350 nm": 1.9}, "mean_interband_ε2_from_800_to_2500_nm": 13}, "ground_state": {"method": "r²SCAN", "program": "dft", "energy_above_hull_meV_per_atom": 38, "magnetic_order": "ferromagnetic", "kind_of_order_is_decided_in_this_method": false}, "notes_on_the_results": {"notes": ["The free electrons' plasma energy is 1.36 eV (1.4 at 35° from a, 1.4 at 45° from b and 1.3 at 55° from a). The mean ε₁ first rises through zero at 0.55 eV, but with an ε₂ of 24 that is too damped to count as a plasmon. The lowest zero that is sharp, or has little loss, is the plasmon at 19.39 eV.", "Up to 8 eV, the mean ε₂ of the transitions between bands has local peaks of 33 at 1.8 eV and 25 at 3.6 eV. It is already over 1 at 0.3 eV, the lowest energy that is looked at, so no onset is given. A clear window, in which it stays under 1 just above the plasmon, is looked for only where the plasmon lies under 5 eV.", "The absorption of a small sphere of it in water has no strong, clear peak between 0.5 and 5 eV, but rises to 50 μm² per μm³ by 5 eV. The sphere's plasmon needs ε₁ near −3.5 and a small ε₂.", "From 0.37 eV to 0.57 eV, ε₁ is negative for one polarisation and positive for another. But to count as hyperbolic it has to be larger in size than ε₂ in both, and no such range is 0.05 eV wide. Within that stretch it comes nearest at 0.39 eV, where ε is −5.5 + 63i at 55° from a and 3.8 + 48i at 45° from a.", "The order of its spins splits polarisations that the structure makes alike, so its contrast between polarisations and any hyperbolic range may owe something to that order, and aren't given as values.", "The remaining notes are on the crystal's structure and ground state.", "The magnetic order is undecided, since the lowest states are too close to rank with confidence.", "A distortion to a lower symmetry shifts atoms by up to 0.06 Å, which is averaged out in the structure that is given.", "Spin–orbit coupling takes the ground state's density of states at the Fermi level from 0.69 to 0.29 per eV per atom. So large a change may come from a sharp peak, and is then unreliable."]}, "run_times": {"this_property": ["r²SCAN single point with independent-particle optics (8 atoms, 864 k-points, 114 bands, k·p interpolation between the k-points, spin-polarised): 75 s on 16 vCPUs (AMD EPYC)."]}}